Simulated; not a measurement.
{"formula": "FeSbO2F2", "space_group": "C2/c", "property": "magnetic ground state among collinear orders", "method": {"name": "r²SCAN+U (U = 2.5 eV on Fe)", "program": "dft", "known_error": "On oxides and halides with a U in our tests, it told rightly whether a magnet has a net moment or is an antiferromagnet in 158 of 184, missed measured ordered moments by 0.3 μB on average, and gave an order to 10 of 11 that really have none."}, "notes": ["The moments are spins alone, and a site's is that within a sphere whose radius is about 0.4 of its atom's shortest bond.", "The values with spin–orbit coupling rest on a further run, with no atom moved and the spins started along c. All the others leave it out.", "In our tests on oxides, the gap in r²SCAN with a U missed measured ones by 0.5 eV on average, and was about as often too wide as too narrow."], "caution": "Some of these results are doubtful; see the notes after them.", "structure": {"cell": {"a": 11.917, "b": 4.989, "c": 5.512, "beta": 103.85}, "sites": [["Fe", "4c", 0.25, 0.25, 0], ["Sb", "4e", 0, 0.1836, 0.25], ["O", "8f", 0.0979, 0.0886, 0.9705], ["F", "8f", 0.1975, 0.4507, 0.6809]], "relaxed_in": "r²SCAN+U (U = 2.5 eV on Fe)", "starting_structure": "a measured one from the Crystallography Open Database"}, "values": {"magnetic_order": "antiferromagnetic", "kind_of_order_is_decided_in_this_method": true, "net_moment_μB_per_formula_unit": 0.0, "site_moments_μB": {"Fe": [4.03, -4.03], "O": [0.1, -0.1]}, "with_spin_orbit": {"sizes_of_spin_moments_μB": {"Fe": 4.03}}, "without_it_on_the_same_k_points": {"sizes_of_spin_moments_μB": {"Fe": 4.03}}, "list_of_orders": [{"order": "the ground state's order (spins opposed in all of the Fe–Fe pairs at 3.72 Å, none at 4.99 Å and none at 5.93 Å)", "energy_meV_per_magnetic_atom": -71}, {"order": "spins opposed in all of the Fe–Fe pairs at 3.72 Å, none at 4.99 Å and all at 5.93 Å", "energy_meV_per_magnetic_atom": -66}, {"order": "spins opposed in half of the Fe–Fe pairs at 3.72 Å, none at 4.99 Å and half at 5.93 Å", "energy_meV_per_magnetic_atom": -41}, {"order": "spins opposed in half of the Fe–Fe pairs at 3.72 Å, all at 4.99 Å and half at 5.93 Å", "energy_meV_per_magnetic_atom": -37}, {"order": "parallel spins", "energy_meV_per_magnetic_atom": 0}]}, "ground_state": {"method": "r²SCAN+U", "program": "dft", "energy_above_hull_meV_per_atom": 0}, "notes_on_the_results": {"notes": ["By their coarse meshes of k-points, the list's energies can be several meV off.", "Spins are opposed in all of the Fe–Fe pairs at 3.72 Å and in none at 4.99 Å. The spins form alternating (1 0 −1) layers, 2.7 Å apart.", "This is the lowest state found from ten collinear starts. The list's distances and energies, per Fe, are from rougher runs with fewer k-points, on the structure relaxed from parallel spins. With the two compared states relaxed and with the full k-points, this state lies 72 meV per Fe below parallel spins. The list leaves out further states, from −37 up."]}}